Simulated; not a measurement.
{"formula": "Pd3Pb", "space_group": "Pm-3m", "property": "relaxed structure and ground state", "method": {"name": "optB86b-vdW", "program": "VASP 6.6.1", "in_general": "The crystal is relaxed with density functional theory in VASP, a plane-wave PAW code, using optB86b-vdW, a nonlocal van der Waals functional, with spin. DFT starts from a learned potential's guess (PET-MAD or PET-OMat) where that lies near the starting structure, and from the starting structure too where the guess goes far. A few collinear magnetic orders are tried wherever a moment survives, and the relaxation keeps the starting symmetry unless such an order lowers it. All this is at 0 K, for perfectly ordered crystals, without zero-point energy, spin–orbit coupling or a Hubbard U. VASP gives the energies, forces and stresses, and our own optimiser moves the atoms and the cell, with the stress corrected for the finite cutoff."}, "structure": {"cell": {"a": 4.074}, "sites": [["Pd", "3c", 0, 0.5, 0.5], ["Pb", "1a", 0, 0, 0]], "relaxed_in": "optB86b-vdW", "starting_structure": "a measured one from the Crystallography Open Database", "before_relaxation": {"space_group": "Pm-3m", "cell": {"a": 4.014}, "sites": [["Pd", "3c", 0, 0.5, 0.5], ["Pb", "1a", 0, 0, 0]]}}, "values": {"volume_Å3_per_atom": 16.9, "density_g_per_cm3": 12.93, "formation_energy_eV_per_atom": -0.288, "band_gap_eV": 0.0, "magnetic_order": "none"}, "measured": ["Measured at an unlisted temperature: a = 4.014 Å (Zeitschrift für Metallkunde 37, 137, 1946; COD 1538795). Cells that old were often given in kX units, and so may be 0.2% too short. The relaxed volume is 4.5% larger."], "notes_on_the_results": {"notes": ["Relaxed Pd₃Pb: space group Pm-3m, 4 atoms in the primitive cell, 16.90 Å³ per atom, 12.93 g/cm³", "Neighbours: Pd has 8 Pd at 2.88 Å and 4 Pb at 2.88 Å [cuboctahedron]. Pb has 12 Pd at 2.88 Å [cuboctahedron].", "Formation energy: −0.288 eV per atom, from fcc Pd (space group Fm-3m, ferromagnetic in optB86b-vdW, unlike the real metal) and fcc Pb (space group Fm-3m).", "Magnetism: no moments. No lower state came from starting with parallel spins.", "Band gap (optB86b-vdW): none, as the valence and conduction bands overlap, by at least 0.51 eV. The density of states at the Fermi level, averaged over about 0.1 eV, is 0.20 per eV per atom."]}, "run_times": {"this_calculation": ["VASP, optB86b-vdW single point, 3 runs (4 atoms, light settings): from 18 s (5×5×5 k-mesh, spin-polarised) to 23 s (500 k-points, spin-polarised) on 16 vCPUs, summing to 63 s.", "The learned potential PET-OMat, finite-difference Hessian to precondition DFT's relaxation, 2 runs (4 atoms): 8 to 9 s each on 4 vCPUs (AMD EPYC).", "VASP, optB86b-vdW relaxation, 2 runs (4 atoms, 3 steps): 68 s (250 k-points) and 1.9 min (1,458 k-points) on 16 vCPUs.", "VASP, optB86b-vdW single point with band energies (4 atoms, 686 k-points, bands at 301 k-points): 65 s on 16 vCPUs (Intel Xeon).", "Together these used 83 vCPU-minutes."]}}